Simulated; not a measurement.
{"formula": "BaAc2BeS5", "space_group": "I4/mcm", "property": "electric field gradients and quadrupole couplings", "method": {"name": "r²SCAN", "program": "dft", "known_error": "In our tests on 74 crystals, 83 quadrupole couplings of various elements lay typically 10% from the measured ones, and within 25% four times in five, though small ones can be far off."}, "notes": ["The gradients are for atoms at rest. Vzz is the tensor's principal value of largest size. A coupling is the size of eQVzz/h, for the isotope's tabulated quadrupole moment Q (Stone, IAEA, INDC(NDS)-0833, 2021). A site's number counts its element's sites in the structure's order.", "We haven't compared a gradient at Ac with measurement, so the known error doesn't cover it.", "The values leave out spin–orbit coupling.", "The remaining notes are on the crystal's structure and ground state.", "The gap in r²SCAN is typically 20 to 30% too narrow, by our tests."], "structure": {"cell": {"a": 8.211, "c": 13.153}, "sites": [["Ba", "4a", 0, 0, 0.25], ["Be", "4b", 0, 0.5, 0.25], ["Ac", "8h", 0.1654, 0.6654, 0], ["S", "4c", 0, 0, 0], ["S", "16l", 0.1404, 0.6404, 0.3537]], "relaxed_in": "r²SCAN", "starting_structure": "a calculated one from the Alexandria database"}, "values": {"sites": {"Ba": {"Vzz_1e21_V_per_m2": -5.01, "asymmetry": 0.0, "isotope": "137Ba", "quadrupole_coupling_size_MHz": 28.6, "highest_NQR_line_MHz": 14.3}, "Be": {"Vzz_1e21_V_per_m2": -0.075, "asymmetry": 0.0, "isotope": "9Be", "quadrupole_coupling_size_MHz": 0.096, "highest_NQR_line_MHz": 0.048}, "Ac": {"Vzz_1e21_V_per_m2": -10.8, "asymmetry": 0.75}, "S1": {"Vzz_1e21_V_per_m2": -1.04, "asymmetry": 0.0, "Vzz_axis": "along c (towards a neighbouring Ba)", "isotope": "33S", "quadrupole_coupling_size_MHz": 1.74, "highest_NQR_line_MHz": 0.872}, "S2": {"Vzz_1e21_V_per_m2": 1.88, "asymmetry": 0.29, "Vzz_axis": "at 24° to its shortest bond (to Be)", "isotope": "33S", "quadrupole_coupling_size_MHz": 3.16, "highest_NQR_line_MHz": 1.6}}}, "ground_state": {"method": "r²SCAN", "program": "dft", "energy_above_hull_meV_per_atom": 0, "magnetic_order": "none"}, "notes_on_the_results": {"notes": ["By Löwdin's projections, S1's p orbital along the axis of Vzz holds 1.59 electrons, and the two across it 1.54 each on average; S2's p orbital along the axis of Vzz holds 1.48 electrons, and the two across it 1.58 each on average. These counts move charge from anions to cations, so they compare only between sites with like neighbours, and to about 0.03 electron. In our tests an imbalance of under 0.2 electron followed the gradient poorly."]}, "run_times": {"this_property": ["r²SCAN single point with electric field gradients (18 atoms, 5×5×5 k-mesh): 25 s on 4 vCPUs (Intel Xeon).", "r²SCAN single point (18 atoms, 5×5×5 k-mesh): 38 s on 4 vCPUs (Intel Xeon).", "Together these used 4.2 vCPU-minutes."]}}